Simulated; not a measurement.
{"formula": "TlSr2SbO6", "space_group": "P2_1/c", "property": "spin–orbit splittings at the band edges", "method": {"name": "r²SCAN with spin–orbit coupling", "program": "dft", "known_error": "In our tests on 11 semiconductors with no atom heavier than tellurium, r²SCAN's split-off energies were typically 5% under the measured ones (in Carrier and Wei, arXiv:cond-mat/0403409), while its gaps are usually too narrow, and its spin splittings have had only one test against measurement (Sakano et al., arXiv:1205.3005)."}, "notes": ["The bands, and so the gap, were made self-consistent with spin–orbit coupling, with no atom moved.", "The crystal has an inversion, which with time reversal keeps every level twofold, so no band's spins are split.", "Coordinates of k are in the reciprocal axes of the conventional cell.", "The remaining notes are on the crystal's structure and ground state.", "The gap in r²SCAN is typically 20 to 30% too narrow, by our tests."], "structure": {"cell": {"a": 5.797, "b": 5.889, "c": 10.044, "beta": 125.16}, "sites": [["Tl", "2a", 0, 0, 0], ["Sr", "4e", 0.2595, 0.0427, 0.7496], ["Sb", "2d", 0.5, 0, 0.5], ["O", "4e", 0.1797, 0.0289, 0.2659], ["O", "4e", 0.2652, 0.6925, 0.0423], ["O", "4e", 0.3599, 0.2246, 0.0485]], "relaxed_in": "r²SCAN", "starting_structure": "a calculated one from the Alexandria database"}, "values": {"r²SCAN_gap_without_the_coupling_eV": 1.65, "r²SCAN_gap_with_the_coupling_eV": 1.64, "valence_top_at": "zone-boundary point k = (0.5, 0.5, −0.5)", "conduction_bottom_at": "Γ", "valence_spin_splitting_meV": 0, "valence_spin_splitting_coefficient_α_eV_Å": 0, "conduction_spin_splitting_meV": 0, "conduction_spin_splitting_coefficient_α_eV_Å": 0}, "ground_state": {"method": "r²SCAN", "program": "dft", "energy_above_hull_meV_per_atom": 0, "magnetic_order": "none"}, "notes_on_the_results": {"notes": ["Without the coupling, neither edge is a threefold level that lies clear of the other bands, so no split-off energy is given."]}, "run_times": {"this_property": ["r²SCAN+SOC single point with band energies (20 atoms, 36 k-points, with a search for the band edges over many further k-points): 23 s on 16 vCPUs (Intel Xeon)."]}}